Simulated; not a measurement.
{"formula": "PdSiS3", "space_group": "C2/m", "property": "lattice thermal conductivity", "of": {"temperature_K": 600}, "method": {"name": "the phonons' Boltzmann equation with three-phonon, four-phonon and isotope scattering, and wave-like tunnelling between branches, on forces from r²SCAN+rVV10", "program": "The DFT code, phono3py 4.13 and FourPhonon 1.3, with our own scripts for the force constants", "known_error": "In our test of r²SCAN+rVV10 near 300 K on 14 crystals of layers or chains, and none of molecules, it was typically a factor of 1.4 from the measured value, and mostly too high."}, "notes": ["The crystal is taken as perfectly ordered, and any mixing of its elements on one kind of site, as in a solid solution, would usually lower the conductivity, and greatly if their masses differ widely.", "The conductivity is a mean over directions, for the perfect lattice as it is at 0 K, whether or not that survives to this temperature.", "The force constants were fitted to the forces in 142 randomly displaced supercells, with Born charges found by perturbation theory with r²SCAN.", "Across weak bonds the value is the least sure: in three layered crystals, other random supercells moved it by 11 to 24%, and the ratio of the best direction to the worst by up to 37%.", "The strongest bonds set the cubic forces' share, which says little of a loosely held atom.", "The carriers' medians are weighted by the heat that each mode carries, and that of the free path needn't be the product of the other two. These medians follow whichever modes still carry the heat, so more scattering can raise them.", "The carriers' speed along a direction is only its part that way, and the figures that name no direction are of the mean.", "Branches are counted from the lowest at each wavevector.", "The phonons' mesh has 1,190 wavevectors, and a listed mode's share of the heat is that of all its equivalent wavevectors together. The modes nearest Γ also stand for the longer waves that the mesh misses, so their shares, and those of the lowest frequencies, depend on the mesh. The four-phonon rates are sampled at random, so the lifetime and share of a mode that is scattered mostly that way can be far off.", "Tunnelling between branches is in the conductivity, and is left out of the shares of the heat and of the medians.", "The grains' walls are taken to scatter every phonon. The values by axis within one grain include tunnelling.", "An element's sites are numbered in the order in which the structure lists them.", "Wavevectors q are in the reciprocal axes of the conventional cell.", "The remaining notes are on the crystal's structure and ground state.", "The gap in r²SCAN+rVV10 is typically 20 to 30% too narrow, by our tests."], "structure": {"cell": {"a": 14.015, "b": 3.403, "c": 9.081, "beta": 106.8}, "sites": [["Pd", "4i", 0.1103, 0, 0.4735], ["Si", "4i", 0.4153, 0, 0.196], ["S", "4i", 0.1262, 0, 0.9548], ["S", "4i", 0.3251, 0, 0.3495], ["S", "4i", 0.4264, 0, 0.71]], "relaxed_in": "r²SCAN+rVV10", "starting_structure": "a calculated one, made by putting other elements into a structure from the Materials Project or the Crystallography Open Database and relaxing it with the learned potential PET-OMat"}, "values": {"conductivity_W_per_m_K": 8.2, "conductivity_by_axis_W_per_m_K": {"a": 0.69, "b": 23, "c": 0.96}, "principal_conductivities_W_per_m_K": [0.68, 1.0, 23], "isotopically_pure_conductivity_W_per_m_K": 8.3, "conductivity_in_100_nm_grains_W_per_m_K": 6.0, "conductivity_by_axis_within_one_100_nm_grain_W_per_m_K": {"a": 0.51, "b": 17, "c": 0.72}, "frequency_below_which_heat_is_carried_in_100_nm_grains_cm-1": {"50%": 82, "90%": 196}, "percent_of_heat_by_the_lowest_three_branches_in_100_nm_grains": 44, "lattice_thermal_diffusivity_mm2_per_s": 4.3, "isochoric_heat_capacity_MJ_per_m3_K": 1.91, "heat_carriers": {"median_free_path_nm": 27, "median_speed_km_per_s": 3.0, "median_lifetime_ps": 8.0, "percent_of_heat_capacity_that_carries_half_the_heat": 3.4}, "heat_carriers_along_the_best_direction": {"median_speed_km_per_s": 3.1, "median_lifetime_ps": 7.7, "percent_of_heat_capacity_that_carries_half_the_heat": 3.2}, "heat_carriers_along_the_worst_direction": {"median_speed_km_per_s": 1.0, "median_lifetime_ps": 12, "percent_of_heat_capacity_that_carries_half_the_heat": 0.29}, "frequency_below_which_heat_is_carried_cm-1": {"50%": 77, "90%": 194}, "percent_of_heat_by_frequency_cm-1": {"0 to 50": 32, "50 to 75": 18, "75 to 100": 16, "100 to 125": 9, "125 to 150": 9, "150 to 175": 5, "175 to 200": 5, "200 to 225": 3, "over 225": 4}, "percent_of_heat_by_branch": {"1": 13, "2": 22, "3": 16, "4": 10, "5": 6, "6": 4, "7 to 30": 29}, "modes_that_carry_the_most_heat": [{"branch": 3, "at": "q = (1/5, 1/17, 0)", "equivalent_wavevectors": 4, "frequency_cm-1": 37, "speed_km_per_s": 5.7, "lifetime_ps": 32, "percent_of_heat": 1.7}, {"branch": 3, "at": "q = (0, 1/17, 0)", "equivalent_wavevectors": 2, "frequency_cm-1": 36, "speed_km_per_s": 5.8, "lifetime_ps": 37, "percent_of_heat": 1.4}, {"branch": 3, "at": "q = (1/5, 1/17, −1/7)", "equivalent_wavevectors": 4, "frequency_cm-1": 38, "speed_km_per_s": 5.5, "lifetime_ps": 25, "percent_of_heat": 1.3}, {"branch": 3, "at": "q = (0, 1/17, 1/7)", "equivalent_wavevectors": 4, "frequency_cm-1": 38, "speed_km_per_s": 5.4, "lifetime_ps": 23, "percent_of_heat": 1.1}, {"branch": 3, "at": "q = (2/5, 1/17, −1/7)", "equivalent_wavevectors": 4, "frequency_cm-1": 38, "speed_km_per_s": 5.2, "lifetime_ps": 23, "percent_of_heat": 0.8}, {"branch": 3, "at": "q = (2/5, 1/17, 0)", "equivalent_wavevectors": 4, "frequency_cm-1": 39, "speed_km_per_s": 5.1, "lifetime_ps": 21, "percent_of_heat": 0.7}, {"branch": 3, "at": "q = (1/5, 1/17, 1/7)", "equivalent_wavevectors": 4, "frequency_cm-1": 40, "speed_km_per_s": 5.0, "lifetime_ps": 18, "percent_of_heat": 0.6}, {"branch": 2, "at": "q = (4/5, 1/17, 0)", "equivalent_wavevectors": 4, "frequency_cm-1": 40, "speed_km_per_s": 4.6, "lifetime_ps": 18, "percent_of_heat": 0.4}], "heat_capacity_weighted_anharmonic_linewidth_percent_of_frequency": 1.6, "cubic_forces_at_classical_thermal_displacements_percent_of_harmonic": 22, "four_phonon_percent_of_heat_carrying_phonons_scattering": 19, "tunnelling_percent_of_conductivity": 2}, "ground_state": {"method": "r²SCAN+rVV10", "program": "dft", "energy_above_hull_meV_per_atom": 16, "magnetic_order": "none"}, "notes_on_the_results": {"notes": ["The direction of the lowest principal value lies 6° from a.", "The conductivity would be 41% higher without four-phonon scattering, and 21% lower in the relaxation-time approximation. The rise without four-phonon scattering is more than those collisions' share suggests, partly since it rests on modes with little other scattering, which are sampled coarsely.", "Our own correction for the longest sound waves, which phono3py's mesh samples poorly, gives 4% of the conductivity.", "By the fitted force constants, the lowest optical mode at Γ is 52 cm⁻¹, with 55% of its kinetic energy on Pd and 45% on S (18% on S3 and 17% on S2); and the lowest mode of the waves that double the cell, at the zone-boundary point q = (1, 0, 0), is 21 cm⁻¹, moving the atoms mostly along c, with 47% of its kinetic energy on Pd, 41% on S (14% on S1 and 14% on S3) and 12% on Si. Under 40 cm⁻¹ the fit can be off by tens of cm⁻¹, and can hide a weak instability. A mode can be low because its atoms are heavy, so these shares needn't show which atom is held most loosely.", "A separate calculation of its harmonic spectrum, by frozen waves, found no imaginary mode at its own wavevectors."]}, "run_times": {"this_property": ["Drawing of randomly displaced supercells: 2 s on 4 vCPUs (AMD EPYC).", "r²SCAN+rVV10 single point, 128 runs: from 5 s (30 atoms, 10 k-points) to 26 s (50 atoms, 24 k-points) on 16 vCPUs (AMD EPYC), summing to 23 min.", "r²SCAN+rVV10 single point, 18 runs (30 atoms, 2×2×2 k-mesh): 16 to 18 s each on 4 vCPUs (AMD EPYC), summing to 5.0 min.", "r²SCAN DFPT permittivity and Born charges with their ground state (10 atoms, 81 k-points, further k-points of its own for the field's response): 18 s on 16 vCPUs (AMD EPYC).", "phono3py and FourPhonon, phonon Boltzmann transport with three-phonon scattering and randomly sampled four-phonon processes, after a fit of force constants to given forces (10 atoms, 1,190 three-phonon q-points): 7.6 min on 16 vCPUs (Intel Xeon).", "Together these used 8.4 vCPU-hours."]}}